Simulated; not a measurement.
{"formula": "In(SeO4)F", "space_group": "C2/m", "property": "large polarons", "method": {"name": "r²SCAN, by Fröhlich's model and Feynman's solution of it, from the band masses, the Born charges and the vibrations at Γ", "program": "dft", "known_error": "In our tests on six simple semiconductors and halides, the electrons' coupling lay within 20% of the value that follows from measurements in five (listed by Devreese, arXiv:cond-mat/0004497) and was half of it in CuCl (whose measured phonon we took from memory), and holes, edges of d or f bands and compounds of Pb, Bi or Po weren't tested."}, "notes": ["Spin–orbit coupling is left out. Where an edge is made of the levels of In or Se, other than s levels, it can change that carrier's mass severalfold, and the other values change with the mass.", "Masses are in electron masses, at the polar phonons' energy from each band edge, and α is the Fröhlich coupling. The model leaves out short-range forces, which can trap a carrier whatever its α.", "Here k is in the reciprocal vectors of the cell that is given.", "The remaining notes are on the crystal's structure and ground state.", "The gap in r²SCAN is typically 20 to 30% too narrow, by our tests."], "caution": "Some of these results are doubtful; see the notes after them.", "values": {"electron_frohlich_coupling": null, "electron_polaron_binding_meV": null, "electron_polaron_mass_m_e": null, "hole_frohlich_coupling": null, "hole_polaron_binding_meV": null, "hole_polaron_mass_m_e": null, "mean_longitudinal_polar_phonon_meV": null}, "structure": {"cell": {"a": 8.414, "b": 6.833, "c": 8.265, "beta": 117.86}, "sites": [["In", "4i", 0.0435, 0, 0.2182], ["Se", "4i", 0.3393, 0, 0.6801], ["O", "4i", 0.1443, 0, 0.6779], ["O", "4i", 0.2962, 0, 0.463], ["O", "8j", 0.0366, 0.3115, 0.2135], ["F", "4i", 0.169, 0, 0.0505]], "relaxed_in": "r²SCAN", "starting_structure": "a calculated one from the Alexandria database"}, "ground_state": {"method": "r²SCAN", "program": "dft", "energy_above_hull_meV_per_atom": 32, "magnetic_order": "none"}, "notes_on_the_results": {"notes": ["A vibration at Γ is imaginary, at 88i cm⁻¹, so the crystal would distort. That vibration's kinetic energy is 92% O.", "ε∞ is 2.78. What follows is for the undistorted crystal, and leaves out any vibration that stays imaginary with the long wave's own field. By the others, 1/ε∞ − 1/ε₀, as a mean over directions, is 0.204. The longitudinal polar modes that screen most lie between 20 and 122 meV. One mean stands for them only roughly. Of all this, only ε∞ counts as a value.", "Electrons, at Γ: the conductivity mass is 0.47, and α uses ⟨√m⟩² = 0.47. Summed over the polar modes, α is 2.57, and with a mean phonon of 46 meV the length √(ħ/2mω) is 13.2 Å. The polaron is bound by 123 meV, and its mass is 0.79. None of these numbers for the electrons counts as a value, since the crystal would distort.", "Holes, at Γ: the conductivity mass is 3.7, and α uses ⟨√m⟩² = 4.4. Summed over the polar modes, α is 7.89, and with a mean phonon of 46 meV the length √(ħ/2mω) is 4.4 Å. The polaron is bound by 434 meV, and its mass is 320. With the band's anisotropy, the coupling is taken to add to the polaron's mass as α = 9.52 would in a round band. By direction and band, the masses run from about 1.8 to 13 or more, so one mass stands for them only roughly. The polaron's binding and mass are unsure, since so strongly coupled a carrier may well trap itself and hop, which a large polaron's model doesn't describe. None of these numbers for the holes counts as a value, since the crystal would distort, and since in r²SCAN another valley at a point near k = (0, 0.48, 0), or a flat stretch of the band, lies within 0.05 eV of their edge, and the model leaves that out."]}, "run_times": {"this_property": ["r²SCAN DFPT Γ-point phonons, permittivity and Born charges with their ground state (14 atoms, 50 k-points, further k-points of its own for the field's response): 40 s on 16 vCPUs (Intel Xeon).", "r²SCAN single point with band energies (14 atoms, 50 k-points, bands at 105 k-points): 9 s on 16 vCPUs (Intel Xeon).", "r²SCAN single point with band energies, 2 runs (14 atoms, 50 k-points, bands at 15 k-points): 15 to 16 s each on 4 vCPUs (Intel Xeon).", "Together these used 15 vCPU-minutes."]}}